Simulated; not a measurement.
{"formula": "CuAmS2", "space_group": "P2_1/c", "property": "magnetic ground state among collinear orders", "method": {"name": "r²SCAN", "program": "dft", "known_error": "On compounds of Ce, Yb and the actinides in our tests, it told rightly whether a magnet has a net moment or is an antiferromagnet in 29 of 41, and gave moments to 30 of 43 that have no magnetic order."}, "notes": ["The moments are spins alone, and a site's is that within a sphere whose radius is about 0.4 of its atom's shortest bond.", "A label such as S1 counts that element's sites, in the structure's order.", "The values with spin–orbit coupling rest on a further run, with no atom moved and the spins started along c. All the others leave it out.", "The polarisation is averaged over about 0.1 eV.", "Nearly all the compounds of Am from which the hull is built are copies of like elements' compounds, so a missing competing phase is likelier than usual.", "A partly filled 5f shell has several states in r²SCAN, and a calculation can end in one that is up to 0.1 eV per atom above the lowest, with another gap and another ranking of the magnetic orders. In our tests against measurement, r²SCAN bound trivalent americium too weakly, by about 0.8 eV for each Am atom, and tetravalent by 0.4. So it can make americium divalent where it really isn't.", "The moments on americium are the spins alone, without the orbital moment. In trivalent americium, the usual kind, the orbital moment cancels the spin, so americium may really have no moment.", "The fillings of the 5f orbitals in these states weren't compared, so some of the difference between them may not be a coupling of the spins.", "r²SCAN can give a metal moments that are too large, or that the real one lacks, and can choose the wrong order."], "caution": "Some of these results are doubtful; see the notes after them.", "values": {"magnetic_order": "ferromagnetic", "kind_of_order_is_decided_in_this_method": true, "net_moment_μB_per_formula_unit": 6.0, "magnetisation_T": 0.9, "site_moments_μB": {"Cu": -0.09, "Am": 5.96, "S1": -0.09, "S2": -0.13}, "spin_polarisation_at_fermi_level_percent": 100, "whole_band_gap_of_the_insulating_spin_eV": 2.19, "with_spin_orbit": {"sizes_of_spin_moments_μB": {"Am": 5.75}, "net_spin_moment_μB_per_formula_unit": 5.85}, "without_it_on_the_same_k_points": {"sizes_of_spin_moments_μB": {"Am": 5.96}, "net_spin_moment_μB_per_formula_unit": 6.0}, "list_of_orders": [{"order": "parallel spins", "energy_meV_per_magnetic_atom": 0}, {"order": "spins opposed in none of the Am–Am pairs at 3.94 Å, none at 4.35 Å, all at 4.54 Å, all at 5.51 Å and none at 5.53 Å", "energy_meV_per_magnetic_atom": 40}, {"order": "spins opposed in all of the Am–Am pairs at 3.94 Å, half at 4.35 Å, none at 4.54 Å, none at 5.51 Å and none at 5.53 Å", "energy_meV_per_magnetic_atom": 46}, {"order": "spins opposed in half of the Am–Am pairs at 3.94 Å, 1/4 at 4.35 Å, none at 4.54 Å, half at 5.51 Å and half at 5.53 Å", "energy_meV_per_magnetic_atom": 49}, {"order": "spins opposed in none of the Am–Am pairs at 3.94 Å, all at 4.35 Å, none at 4.54 Å, all at 5.51 Å and all at 5.53 Å", "energy_meV_per_magnetic_atom": 81}]}, "structure": {"cell": {"a": 6.539, "b": 7.078, "c": 6.785, "beta": 98.17}, "sites": [["Cu", "4e", 0.0817, 0.1604, 0.0527], ["Am", "4e", 0.3076, 0.5588, 0.1899], ["S", "4e", 0.0822, 0.6156, 0.7761], ["S", "4e", 0.4144, 0.2272, 0.0036]], "relaxed_in": "r²SCAN", "starting_structure": "a guess, made by putting other elements into another crystal's structure, with its cell estimated from like compounds, by learned potentials and a fit to DFT's volumes"}, "ground_state": {"method": "r²SCAN", "program": "dft", "energy_above_hull_meV_per_atom": 0}, "notes_on_the_results": {"notes": ["By their coarse meshes of k-points, the list's energies can be several meV off.", "The pairs that S bridges at over 140° are Am–S–Am at 5.51 Å (149°) and 5.53 Å (148°).", "This is the lowest state found from 14 collinear starts. The list's distances and energies, per Am, are from rougher runs with fewer k-points, on the structure relaxed from parallel spins. With the two compared states relaxed and with the full k-points, the best other state lies 38 meV per Am higher. The list leaves out further states, from +49 up.", "It is a half-metal, with its gap in the minority spin. r²SCAN puts the filled 5f levels of americium too high and the empty ones too low, which can close a gap, and then makes its magnetic order and spin polarisation unreliable.", "Spin–orbit coupling takes the ground state's density of states at the Fermi level from 0.60 to 0.79 per eV per atom. So large a change may come from a sharp peak, and is then unreliable."]}}